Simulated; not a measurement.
{"fragment": "SiFCH3", "formula": "SiCH3F", "face": "tetragonal MoSi₂(110)", "about": "Part of a network of reactions for the thermal atomic layer deposition of MoSi2 on itself. The slab was cut from the crystal at rev-vdW-DF2's lattice (a = 3.215, c = 7.867 Å), and is 6.8 Å thick, with its lowest 50% of atoms held and Mo and Si outermost. In rev-vdW-DF2 its surface energy is 8% above that of the lowest face that was tried, (112), at chemical potentials midway between those of the film's equilibria with its two neighbouring solids. In rev-vdW-DF2's tests of this slab with Cl, CO and an adatom, a finer k-mesh than the energies' moved an energy of adsorption by up to 0.005 eV (0.2%), a wider cell (where the site was the same) by 0.007 eV (0.3%), and more held layers by 0.04 eV (2.1%), where the percentages are of those energies' mean size. The film is taken to be this form of the crystal, though it may grow in another, or be amorphous.", "method": "Plane-wave PAW DFT. rev-vdW-DF2 made the structures and vibrations, from starts that learned potentials proposed, and r²SCAN+rVV10, optB88-vdW and RPBE are single points on those structures. optB88-vdW is close kin to rev-vdW-DF2, so their agreement shows little, and RPBE has no dispersion, so it binds large fragments too weakly. A star marks what is adsorbed. Each fragment is alone in its cell on a clean face, where a film that grows is crowded and rough. Energies are electronic, with no zero-point energy unless they say so. The slab is Mo28Si56, with its lowest 42 atoms held, in a cell of 1.25 nm² by 25 Å, with a dipole correction. Its k-mesh is 2×2 shifted for structures and 3×3 for energies, which are extrapolated from a Gaussian smearing of 0.2 eV. Each energy had a search for lower electronic states. rev-vdW-DF2's also tested for a magnet, and the other methods have spin only where it found one. Free molecules and solids were relaxed in rev-vdW-DF2 too, in cells and meshes of their own, and each method has one cutoff for them and the slab. Atoms count as bonded within 1.22 times the sum of their covalent radii plus 0.1 Å, and hollows of different stacking aren't told apart. Wavenumbers are with the slab held still, so by the reduced mass the stretch of a bond to one of its atoms is too low, by up to about half where that atom is much the lighter.", "search": "The learned potential PET-MAD relaxed 112 starts, which were made by docking it at random sites. It then tried 64 changes to the lowest. Another learned potential relaxed 144 more starts. DFT relaxed 5 of the proposed structures.", "known_errors": ["Against 9 binding energies of H, O and small molecules on Ru, Rh and Ir, derived from measurements, the mean absolute error was 0.33 eV (29% of the mean size) in rev-vdW-DF2, 0.49 (43%) in r²SCAN+rVV10, 0.33 (29%) in optB88-vdW and 0.29 (25%) in RPBE. In rev-vdW-DF2, all of them were too strong. RPBE's error is mostly that of NH₃ and two alkanes, which it binds too weakly or not at all. In rev-vdW-DF2, 7 differences between them of over 0.2 eV (0.61 on average) were 25% off, and 100% had the right sign. So rev-vdW-DF2 missed our pass mark (0.2 eV and 25%, with differences under 50% off and 85% right in sign). Trends between faces are barely tested. No measured case had a halogen, a precursor or a large ligand, or was on Mo or a compound.", "A random 75 early fragments were searched again, about three times as hard and from another seed. In rev-vdW-DF2 that found a state over 0.1 eV lower (3% of a mean formation energy) in 6 of them, by at most 0.8 eV. The larger ones among them had had about 50 to 65 starts on PET-MAD, where later ones have 112."], "formation_energy_eV": {"reaction": "CH4(g) + SiH4(g) + HF(g) → SiFCH3* + 3 H2(g)", "rev-vdW-DF2": -1.68, "r²SCAN+rVV10": -1.68, "optB88-vdW": -1.69, "RPBE": -0.94, "range": "0.75 eV, 50% of their mean size (0.01 eV without RPBE)", "signs": "agree"}, "in_rev-vdW-DF2": {"bonded": "Si to 1 Mo", "bonds_to_the_slab_Å": {"Si5–Mo(s)": [2.4]}, "own_bonds_Å": {"C1–H2": 1.1, "C1–H3": 1.1, "C1–H4": 1.1, "C1–Si5": 1.88, "Si5–F6": 1.64}, "bader_charge_e": -0.04, "bader_charges_e": {"C1": -0.73, "H2": 0.03, "H3": 0.03, "H4": 0.01, "Si5": 1.49, "F6": -0.87}, "work_function_eV": {"clean": 4.45, "with_it": 4.42}, "d_band_centre_of_the_bonded_atoms_when_clean_eV": -0.11, "largest_move_of_a_slab_atom_Å": 0.05, "wavenumbers_cm-1": "25 44 63 123 172 197 210 321 677 691 744 803 1218 1388 1391 2930 3004 3021", "structure_Å": "C1 0.00 0.00 3.40; H2 -0.36 -0.98 3.74; H3 0.07 0.65 4.29; H4 1.00 -0.11 2.97; Si5 -1.21 0.76 2.18; F6 -2.58 0.73 3.07; Mo(s) -1.09 1.55 -0.08"}, "run_times": ["a search for a fragment's poses with the learned potential PET-MAD (90 atoms): 709 s on 16 vCPUs (AMD EPYC).", "relaxations with a learned potential, and not DFT (90 atoms): 28 s on one shared H100.", "rev-vdW-DF2 relaxation of a slab, 6 runs (84 to 90 atoms): 23 to 231 s each on 16 vCPUs (AMD EPYC, Intel Xeon).", "rev-vdW-DF2 single point on a slab, with a search for lower electronic states, 3 runs (84 to 90 atoms): 23 to 960 s each on 16 vCPUs (AMD EPYC, Intel Xeon).", "r²SCAN+rVV10 single point on a slab, with a search for lower electronic states, 2 runs (84 to 90 atoms): 89 to 452 s each on 16 vCPUs (AMD EPYC, Intel Xeon).", "optB88-vdW single point on a slab, with a search for lower electronic states, 2 runs (84 to 90 atoms): 34 to 37 s each on 16 vCPUs (AMD EPYC).", "RPBE single point on a slab, with a search for lower electronic states, 2 runs (84 to 90 atoms): 37 to 60 s each on 16 vCPUs (AMD EPYC, Intel Xeon).", "rev-vdW-DF2 force constants of an adsorbate by finite differences in the DFT code (90 atoms): 737 s on 16 vCPUs (Intel Xeon)."]}